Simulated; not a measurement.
{"formula": "Li2CuBr2Cl", "space_group": "Cmc2_1", "property": "refractive index and optical absorption", "method": {"name": "r²SCAN by independent particles, moved to HSE06's gap, without excitons, local fields, phonons or spin–orbit coupling", "program": "dft", "known_error": "In our tests on 54 crystals with direct gaps over 1.2 eV, it missed the refractive index measured below the gap by 3% on average, while Abbe numbers were about a quarter too high, and absorption near the edge was often only half the measured."}, "notes": ["The onsets rest on HSE06's gap, which is too narrow in such halides, and leave out excitons, which lower a real edge and so take back part of that error. In our tests on five, that gap lay from 1.5 eV under the measured edge of absorption to 0.3 above it.", "The remaining notes are on the crystal's structure and ground state.", "r²SCAN binds monovalent Cu in halides too weakly against divalent Cu and the metal, by 0.3 to 0.5 eV for each Cu atom in our tests against measurement. So it makes the real CuCl, CuBr and CuI unstable, and halides with less Cu too stable.", "r²SCAN puts Cu's and Ag's filled d levels too high, so such a compound's gap is typically 1 to 2 eV too narrow, and can close."], "caution": "Some of these results are doubtful; see the notes after them.", "values": {"refractive_index_at_long_wavelengths": 1.74, "electronic_permittivity": 3.01, "refractive_index_at_589_nm": 1.76, "refractive_index_at_589_nm_by_polarisation": {"along a": 1.77, "along b": 1.76, "along c": 1.77}, "birefringence_at_long_wavelengths": 0.01, "birefringence_at_589_nm": 0.011, "abbe_number": 37, "onset_of_direct_absorption_at_1_per_μm_eV": 4.24, "onset_above_band_gap_eV": 0.15, "onset_of_direct_absorption_at_10_per_μm_eV": 5.42, "direct_absorption_at_589_nm_per_μm": 0, "efficiency_of_an_ideal_solar_cell_0.5_μm_thick_by_direct_absorption_percent": 0.0}, "structure": {"cell": {"a": 12.16, "b": 6.915, "c": 6.491}, "sites": [["Li", "8b", 0.1581, 0.1782, 0], ["Cu", "4a", 0, 0.345, 0.4737], ["Br", "8b", 0.1616, 0.1726, 0.6104], ["Cl", "4a", 0, 0.3449, 0.1172]], "relaxed_in": "r²SCAN", "starting_structure": "a calculated one from the Alexandria database"}, "ground_state": {"method": "r²SCAN", "program": "dft", "energy_above_hull_meV_per_atom": 40, "magnetic_order": "none"}, "notes_on_the_results": {"notes": ["Every transition is moved up by 1.37 eV, which makes the least direct gap 4.09 eV, as in HSE06. That is also its band gap.", "The transition across r²SCAN's least direct gap, at Γ, is weak: its Kane energy 2|p|²/m is 0.63 eV, as a mean over polarisations (0.00 along a, 0.82 along b and 1.1 along c). That is summed over the 2 transitions within about 0.03 eV of the lowest. The first transition at that point whose mean Kane energy is 1 eV or more lies 2.90 eV higher.", "Some polarisation reaches 1 per μm at 4.14 eV, and at 4.33 eV all of them do, a spread of 0.19 eV. By axis, it is first reached at 4.33 eV along a, 4.18 eV along b and 4.14 eV along c.", "Up to 11 eV, the mean ε₂, smoothed by 0.1 eV, has peaks of 0.60 at 5.5 eV, 1.5 at 7.7 eV and 5.9 at 9.5 eV.", "Spin–orbit coupling, which is left out, narrows the band gap by 0.06 eV, and may move the onsets by as much."]}, "run_times": {"this_property": ["HSE06 single point with band energies (12 atoms, 36 k-points, bands at 4 k-points): 21 s on 16 vCPUs (Intel Xeon).", "r²SCAN single point with independent-particle optics (12 atoms, 72 k-points, 36-point k-mesh for the optics, 98 bands, k·p interpolation between the k-points): 63 s on 4 vCPUs (Intel Xeon).", "r²SCAN single point with independent-particle optics (12 atoms, 72 k-points, 1 k-point for the optics, 24 empty bands): 31 s on 4 vCPUs (Intel Xeon).", "Together these used 12 vCPU-minutes."]}}